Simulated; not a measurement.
{"formula": "Ba7Nb3O15", "space_group": "P1", "property": "piezoelectric response", "method": {"name": "r²SCAN, from the Berry phases and stresses of strained cells, the Born charges and the vibrations at Γ, at 0 K, with those charges from Berry phases, and with the electronic permittivity in HSE06, in its magnetic order", "program": "dft", "known_error": "In our tests of r²SCAN on three crystals like wurtzite, d₃₃ was 2 to 20% from the measured one, and a soft crystal's coefficients, or those whose electrons' and atoms' parts largely cancel, can be much further off; none of those tests was on a magnet."}, "notes": ["Perturbation theory here doesn't take r²SCAN with spin, so the electronic permittivity, on which k² and g rest in part, is HSE06's. In our tests HSE06's electronic permittivity was 5% below the measured one in MnO, and 7 to 25% below PBEsol+U's in four oxides.", "The coefficients are the independent ones of one domain, in Voigt's notation, with x along a and y in the plane of a and b. e is for a held strain, and d for a free crystal. Both change sign in the inverted crystal.", "The remaining notes are on the crystal's structure and ground state.", "Where the moments lie on non-metals, the gap in r²SCAN can be far narrower than a hybrid functional's.", "r²SCAN can choose the wrong magnetic order, or give one to a crystal that really has none."], "caution": "Some of these results are doubtful; see the notes after them.", "structure": {"cell": {"a": 8.987, "b": 10.663, "c": 10.738, "alpha": 79.07, "beta": 63.9, "gamma": 64.6}, "sites": [["Ba", "1a", 0, 0, 0], ["Ba", "1a", -0.0061, 0.9224, 0.6448], ["Ba", "1a", 0.0995, 0.124, 0.2633], ["Ba", "1a", 0.1675, 0.3265, 0.835], ["Ba", "1a", 0.1804, 0.474, 0.1773], ["Ba", "1a", 0.3098, 0.5252, 0.4304], ["Ba", "1a", 0.4077, 0.7284, 0.0633], ["Ba", "1a", 0.4175, 0.9207, 0.6449], ["Ba", "1a", 0.515, 0.1332, 0.2737], ["Ba", "1a", 0.6437, 0.1739, 0.5265], ["Ba", "1a", 0.6579, 0.3199, 0.8681], ["Ba", "1a", 0.7372, 0.5119, 0.4432], ["Ba", "1a", 0.822, 0.6483, 0.7046], ["Ba", "1a", 0.8401, 0.7231, 0.054], ["Nb", "1a", 0.0919, 0.2233, 0.5716], ["Nb", "1a", 0.3157, 0.6141, 0.7525], ["Nb", "1a", 0.4338, 0.8236, 0.3511], ["Nb", "1a", 0.5085, 0.0332, 0.9501], ["Nb", "1a", 0.7314, 0.4246, 0.1328], ["Nb", "1a", 0.9431, 0.8243, 0.3522], ["O", "1a", 0.0545, 0.7586, 0.1591], ["O", "1a", 0.0704, 0.0913, 0.7311], ["O", "1a", 0.1409, 0.5768, 0.7048], ["O", "1a", 0.1515, 0.8246, 0.3567], ["O", "1a", 0.1614, 0.2972, 0.3822], ["O", "1a", 0.1377, 0.7887, 0.8294], ["O", "1a", 0.2693, 0.0048, 0.4432], ["O", "1a", 0.2915, 0.0185, 0.9771], ["O", "1a", 0.293, 0.5013, 0.9078], ["O", "1a", 0.3316, 0.1895, 0.5641], ["O", "1a", 0.3813, 0.2019, 0.0794], ["O", "1a", 0.3588, 0.7329, 0.5355], ["O", "1a", 0.4529, 0.9158, 0.1682], ["O", "1a", 0.4394, 0.4448, 0.6252], ["O", "1a", 0.4964, 0.4508, 0.1368], ["O", "1a", 0.5329, 0.1472, 0.7958], ["O", "1a", 0.5395, 0.6443, 0.2601], ["O", "1a", 0.536, 0.6278, 0.7181], ["O", "1a", 0.6429, 0.8229, 0.3479], ["O", "1a", 0.6884, 0.8589, 0.8747], ["O", "1a", 0.6594, 0.3518, 0.3224], ["O", "1a", 0.6792, 0.0709, 1.0033], ["O", "1a", 0.7525, 0.5566, 0.9732], ["O", "1a", 0.7711, 0.8898, 0.5436], ["O", "1a", 0.8507, 0.0158, 0.2854], ["O", "1a", 0.879, 0.2661, 0.0233], ["O", "1a", 0.9118, 0.4613, 0.1614], ["O", "1a", 0.9026, 0.1962, 0.5471], ["O", "1a", 0.9502, 0.3817, 0.6817], ["O", "1a", 0.9706, 0.6329, 0.4172]], "relaxed_in": "r²SCAN", "starting_structure": "a guess, made by putting other elements into another crystal's structure, and relaxing or resizing it with learned potentials"}, "values": {"largest_longitudinal_e_C_per_m2": 0.24, "largest_longitudinal_d_pC_per_N": null, "largest_shear_d_pC_per_N": null, "size_of_hydrostatic_d_pC_per_N": 1.6, "largest_longitudinal_g_mV_m_per_N": 35.0, "largest_thickness_coupling_k2_percent": 0.2, "largest_shear_thickness_coupling_k2_percent": null, "largest_clamped_film_e31f_C_per_m2": 0.49, "largest_harvesting_figure_GPa": 1.1, "e_C_per_m2": {"e11": 0.15, "e12": -0.04, "e13": 0.02, "e14": 0.02, "e15": 0.03, "e16": -0.01, "e21": -0.03, "e22": 0.0, "e23": 0.07, "e24": 0.03, "e25": 0.05, "e26": -0.3, "e31": -0.13, "e32": 0.0, "e33": -0.12, "e34": -0.03, "e35": -0.07, "e36": 0.04}, "d_pC_per_N": null}, "ground_state": {"method": "r²SCAN", "program": "dft", "energy_above_hull_meV_per_atom": 24, "magnetic_order": "ferromagnetic", "kind_of_order_is_decided_in_this_method": false}, "notes_on_the_results": {"notes": ["Elastic constants, with the atoms free and no field: C₁₁ = 135, C₁₂ = 53.4, C₁₃ = 54.1, C₂₂ = 126, C₂₃ = 46.2, C₃₃ = 134, C₄₄ = 25.3, C₅₅ = 25.9 and C₆₆ = 17.6 GPa, among others.", "The longitudinal e is largest in size along (x, y, z) = (0.53, 0.83, −0.17), at −0.24 C/m². Of that, +0.03 comes from the electrons with the atoms held, and −0.27 from the atoms' shifts, to which the vibration at 42 cm⁻¹ (80% Ba and 15% O, by kinetic energy) gives −0.24.", "A plate's most nearly longitudinal thickness vibration has a coupling k² of up to 0.2%, with the plate's normal along (x, y, z) = (0.56, 0.80, −0.24). Along it, the static permittivity with the cell held is 24.2, and the stiffness against stretching is 112 GPa. A shear thickness vibration's k² is too unsure to count as a result, since a small error in the forces would change it by more than a quarter.", "In a film that its substrate holds in the plane, the transverse coefficient e₃₁,f, which is the charge on its faces for a stretch in the plane, is up to 0.49 C/m² in size, with the film's normal along (x, y, z) = (0.40, 0.88, −0.27). With that normal, e₃₁,f is +0.49 C/m² for a stretch along (x, y, z) = (0.89, −0.44, −0.09), against +0.27 for one across that. Of the +0.49, −0.07 comes from the electrons with the atoms held, and +0.56 from the atoms' shifts, which follow the vibration at 42 cm⁻¹ (80% Ba and 15% O, by kinetic energy). The harvesting figure e₃₁,f²/ε is up to 1.1 GPa, with the normal along (x, y, z) = (−0.40, 0.92, 0.00), where e₃₁,f is 0.48 C/m² in size and the film's relative permittivity is 23.8.", "The strain coefficients d are too unsure to count one by one, since together they would change by more than a quarter with C₁₁, C₂₂, … C₆₆ each 1 GPa stiffer and the vibrations stiffer by their likely error. Most of that change comes from the vibrations, the lowest of which is at 38 cm⁻¹. So stiffened, the largest longitudinal d would be 5.6 pC/N and the largest shear coefficient would be 13.1 pC/N. A plate's largest voltage coefficient g is less sensitive, and is 35.0 mV m/N in size, with the field along (x, y, z) = (0.58, 0.78, −0.24). The hydrostatic coefficient, which is the polarisation that an equal pressure on all sides gives, is less sensitive, and is 1.6 pC/N in size.", "Those oversensitive figures came out as follows: the shear k² 2.3%, the largest longitudinal d 7.6 pC/N and the largest shear coefficient 18.1 pC/N.", "For comparison, the crystal was relaxed again and calculated wholly in PBEsol. Its volume there is 2.6% smaller. Its gap on the k-mesh is then 0.38 eV. That gives a largest longitudinal e of 0.42 C/m² and d of 14.5 pC/N, though a small error in the forces would change that d by more than a quarter. That relaxation, and any run in PBEsol with phonons or Berry phases, count in this record's times, but not in its values.", "The remaining notes are on the crystal's structure and ground state.", "The magnetic order is undecided, since the lowest states are too close to rank with confidence."]}, "run_times": {"this_property": ["r²SCAN finite-difference Γ-point phonons with their ground state (50 atoms, 36 k-points, spin-polarised): 2.8 h on 16 vCPUs (AMD EPYC).", "r²SCAN single point with Berry-phase polarisation, 314 runs (50 atoms, spin-polarised): from 81 s to 11 min (both of those: 80 k-points) on 16 vCPUs, summing to 16 h.", "HSE06 single point (50 atoms, 12 k-points, spin-polarised): 1.9 min on 16 vCPUs (AMD EPYC).", "HSE06 DFPT permittivity and Born charges with their ground state (50 atoms, 12 k-points, further k-points of its own for the field's response, spin-polarised): 22 min on 32 vCPUs (AMD EPYC).", "PBEsol single point, 3 runs (50 atoms, spin-polarised): from 24 s (3×3×3 k-mesh) to 3.1 min (96 k-points) on 16 vCPUs, summing to 5.4 min.", "PBEsol relaxation (50 atoms, 36 k-points, spin-polarised, 9 steps): 3.4 min on 16 vCPUs (Intel Xeon).", "PBEsol single point with band energies, 3 runs (50 atoms, 72 k-points, spin-polarised): from 2.7 min (bands at 133 k-points) to 6.3 min (bands at 17 k-points) on 16 vCPUs, summing to 12 min.", "PBEsol DFPT Γ-point phonons, permittivity and Born charges with their ground state (50 atoms, 72 k-points, further k-points of its own for the field's response, spin-polarised): 4.6 h on 16 vCPUs (Intel Xeon).", "PBEsol single point with Berry-phase polarisation, 13 runs (50 atoms, 5×5×5 k-mesh, spin-polarised): 1.8 to 3.4 min each on 16 vCPUs, summing to 31 min.", "Together these used 401 vCPU-hours."]}}